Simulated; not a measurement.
{"formula": "Na3Bi2UTe6", "space_group": "C2/m", "property": "magnetic ground state among collinear orders", "method": {"name": "r²SCAN+rVV10", "program": "dft", "known_error": "On compounds of Ce, Yb and the actinides in our tests, it told rightly whether a magnet has a net moment or is an antiferromagnet in 29 of 41, and gave moments to 30 of 43 that have no magnetic order. Its competing phases and elements may have used any of our builds. Put on one zero, their energies agreed within 0.13 meV per atom in nine of ten, but about one magnetic run in fifty ended in another state."}, "notes": ["The moments are spins alone, and a site's is that within a sphere whose radius is about 0.4 of its atom's shortest bond.", "The values with spin–orbit coupling rest on a further run, with no atom moved and the spins started along c. All the others leave it out. A small change in an actinide's spin doesn't show that the coupling matters little.", "A partly filled 5f shell has several states in r²SCAN, and a calculation can end in one that is up to 0.1 eV per atom above the lowest, with another gap and another ranking of the magnetic orders.", "The moments on uranium are the spins alone, without the orbital moment, which opposes the spin and is usually as large or larger. The real moments on uranium, and their order, may be quite different, or they may vanish.", "The ground state's band edges weren't searched for again with spin–orbit coupling, so its gap with that may be too wide. The ground state's two gaps alone don't show whether spin–orbit coupling has inverted the bands.", "With moments on an open 5f shell, the gap in r²SCAN+rVV10 was typically one to two thirds of HSE06's in our tests, both without spin–orbit coupling, which may narrow them.", "With spin–orbit coupling a gap in r²SCAN+rVV10 is usually too narrow, unless the bands are inverted, so it needn't be nearer the real one than the gap without."], "caution": "Some of these results are doubtful; see the notes after them.", "values": {"magnetic_order": "antiferromagnetic", "kind_of_order_is_decided_in_this_method": true, "net_moment_μB_per_formula_unit": 0.0, "site_moments_μB": {"U": [2.81, -2.81]}, "with_spin_orbit": {"sizes_of_spin_moments_μB": {"U": 2.59}}, "without_it_on_the_same_k_points": {"sizes_of_spin_moments_μB": {"U": 2.81}}, "list_of_orders": [{"order": "the ground state's order (spins opposed in 2/3 of the U–U pairs at 7.76 Å and none at 7.91 Å)", "energy_meV_per_magnetic_atom": -10.6}, {"order": "spins opposed in 2/3 of the U–U pairs at 7.76 Å and all at 7.91 Å", "energy_meV_per_magnetic_atom": -10.5}, {"order": "parallel spins", "energy_meV_per_magnetic_atom": 0}, {"order": "spins opposed in none of the U–U pairs at 7.76 Å and all at 7.91 Å", "energy_meV_per_magnetic_atom": 0.3}]}, "structure": {"cell": {"a": 7.788, "b": 13.492, "c": 7.884, "beta": 109.2}, "sites": [["Na", "2a", 0, 0, 0], ["Na", "4g", 0, 0.3306, 0], ["Bi", "4h", 0, 0.1665, 0.5], ["U", "2d", 0, 0.5, 0.5], ["Te", "4i", 0.2442, 0, 0.7426], ["Te", "8j", 0.2483, 0.3316, 0.7404]], "relaxed_in": "r²SCAN+rVV10", "starting_structure": "a calculated one from the Alexandria database"}, "ground_state": {"method": "r²SCAN+rVV10", "program": "dft", "energy_above_hull_meV_per_atom": 8}, "notes_on_the_results": {"notes": ["By their coarse meshes of k-points, the list's energies can be several meV off.", "Spins are opposed in 2/3 of the U–U pairs at 7.79 Å and in none at 7.88 Å. The spins form alternating (110) layers, 6.5 Å apart. With its spins parallel, the net moment is 3.00 μB per formula unit, which counts the spin outside the spheres too.", "This is the lowest state found from seven collinear starts. The list's distances and energies, per U, are from rougher runs with fewer k-points, on the structure relaxed from parallel spins. With the two compared states relaxed and with the full k-points, this state lies 13.3 meV per U below parallel spins. The list leaves out further states, from −0.9 up."]}}